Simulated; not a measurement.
{"formula": "Cu2Au5", "space_group": "C2/c", "property": "Bader charges", "method": {"name": "r²SCAN, with Bader's analysis of the density", "program": "our DFT code", "known_error": "In our tests on over 100 crystals, our DFT code's and VASP's mean charges of an element differed by 0.01 e in the median, and by about 0.3 e at most, in perchlorates, where our DFT code's match a calculation with all the electrons."}, "notes": ["Sites are numbered by element in the order of the structure's list, and are given only where an element's atoms differ by 0.05 e or more.", "A Bader charge is not an oxidation state: in a salt it's usually smaller, and in an alloy it also counts how the atoms share the space.", "Our own script averages the atoms' charges, and gives any maximum of the density on a bond between two like atoms of a non-metal or metalloid to those atoms.", "Electrons between the atoms, as in an electride, count as an atom's unless the density has a maximum there.", "The values leave out spin–orbit coupling."], "values": {"mean_charges_e": {"Cu": 0.41, "Au": -0.16}, "charges_of_unlike_sites_e": {"Au1": -0.22, "Au2": -0.19, "Au3": -0.11}, "mean_basin_volumes_Å3": {"Cu": 11.3, "Au": 17.9}}, "structure": {"cell": {"a": 12.762, "b": 4.788, "c": 7.34, "beta": 93.38}, "sites": [["Cu", "8f", 0.0733, 0.1846, 0.1047], ["Au", "4e", 0, 0.7074, 0.25], ["Au", "8f", 0.1295, 0.3154, 0.4566], ["Au", "8f", 0.2153, 0.173, 0.8221]], "relaxed_in": "r²SCAN", "starting_structure": "a calculated one from the Alexandria database"}, "ground_state": {"method": "r²SCAN", "program": "our DFT code", "energy_above_hull_meV_per_atom": 29, "magnetic_order": "none"}, "run_times": {"this_property": ["Our DFT code, r²SCAN single point with Bader charges (14 atoms, 400 k-points): 23 s on 16 vCPUs (Intel Xeon)."]}}